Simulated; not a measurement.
{"formula": "Ca2Fe3O8", "space_group": "P-1", "property": "altermagnetism and spin splitting", "method": {"name": "r²SCAN+U (U = 2.5 eV on Fe)", "program": "dft", "known_error": "Its classing of a given order agreed with a second analysis for all 137 antiferromagnets in our tests, so it is as sure as the calculated order and structure."}, "notes": ["The remaining notes are on the crystal's structure and ground state.", "In our tests on oxides, the gap in r²SCAN with a U missed measured ones by 0.5 eV on average, and was about as often too wide as too narrow.", "r²SCAN+U can choose the wrong magnetic order, or give one to a crystal that really has none."], "values": {"is_altermagnet": false, "largest_spin_moment_within_a_sphere_μB": 3.32}, "structure": {"cell": {"a": 4.946, "b": 6.237, "c": 6.28, "alpha": 118.71, "beta": 107.32, "gamma": 93.69}, "sites": [["Ca", "2i", 0.1603, 0.7292, 0.4462], ["Fe", "1a", 0, 0, 0], ["Fe", "2i", 0.4898, 0.288, 0.0242], ["O", "2i", 0.0971, 0.1014, 0.7905], ["O", "2i", 0.1312, 0.6707, 0.7983], ["O", "2i", 0.3872, 0.1674, 0.2171], ["O", "2i", 0.4591, 0.6433, 0.211]], "relaxed_in": "r²SCAN+U (U = 2.5 eV on Fe)", "starting_structure": "a calculated one from the Materials Project"}, "ground_state": {"method": "r²SCAN+U", "program": "dft", "energy_above_hull_meV_per_atom": 40, "magnetic_order": "antiferromagnetic"}, "notes_on_the_results": {"notes": ["In the calculated order, spins are opposed in all of the Fe2–Fe2 pairs at 2.80 Å and in all of the Fe1–Fe2 pairs at 2.84 Å. An element's sites are numbered as they come in the structure. The real crystal's pattern can be another.", "It isn't an altermagnet, since a translation takes one spin's atoms to the other's, which makes the two spins' bands the same at every k-point. None of the orders that were searched is one."]}}